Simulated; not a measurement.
{"formula": "C17H15ClO2", "space_group": "P2_1", "property": "refractive index and optical absorption", "method": {"name": "r²SCAN+rVV10 by independent particles, moved to HSE06's gap, without excitons, local fields, phonons or spin–orbit coupling", "program": "dft", "known_error": "In our tests on three crystals of molecules or rare-gas atoms the refractive index was 6 to 9% too high, partly because their relaxed cells are denser than the measured ones."}, "notes": ["Local fields, which are strong in a molecule or a molecular ion, would lower the index most along its bonds, and can halve the birefringence, though they hardly changed a carbonate's.", "The onsets rest on HSE06's gap, which is too narrow in such crystals, and leave out excitons, which lower a real edge and so take back much of that error, or reverse it. In our two tests, that gap lay 0.3 and 0.4 eV above the measured edge of absorption.", "The remaining notes are on the crystal's structure and ground state.", "In a crystal of molecules, the gap in r²SCAN+rVV10 was typically 35 to 45% narrower than by G₀W₀ in our tests."], "values": {"refractive_index_at_long_wavelengths": 1.93, "electronic_permittivity": 3.72, "refractive_index_at_589_nm": 2.11, "refractive_index_at_589_nm_by_polarisation": {"at 7° from a": 1.68, "along b": 1.87, "nearly perpendicular to the ab plane": 2.66}, "birefringence_at_long_wavelengths": 0.631, "birefringence_at_589_nm": 0.973, "abbe_number": null, "onset_of_direct_absorption_at_1_per_μm_eV": 2.76, "onset_above_band_gap_eV": 0.04, "onset_of_direct_absorption_at_10_per_μm_eV": 2.79, "direct_absorption_at_589_nm_per_μm": 0, "efficiency_of_an_ideal_solar_cell_0.5_μm_thick_by_direct_absorption_percent": 7.4}, "structure": {"cell": {"a": 3.848, "b": 9.964, "c": 17.113, "beta": 91.04}, "sites": [["C", "2a", -0.0102, -0.0086, 0.1077], ["C", "2a", 0.0958, 0.5885, 0.8366], ["C", "2a", 0.1009, 0.5124, 0.9699], ["C", "2a", 0.0895, 0.3432, 0.345], ["C", "2a", 0.1845, 0.393, 0.418], ["C", "2a", 0.1691, 0.4172, 0.2792], ["C", "2a", 0.1923, 0.9677, 0.2673], ["C", "2a", 0.2875, 0.7019, 0.8596], ["C", "2a", 0.2873, 0.6265, -0.0055], ["C", "2a", 0.3056, 0.5811, 0.1387], ["C", "2a", 0.3193, 1, 0.3489], ["C", "2a", 0.3558, 0.5153, 0.4264], ["C", "2a", 0.3401, 0.5404, 0.2854], ["C", "2a", 0.3811, 0.7198, 0.9369], ["C", "2a", 0.3956, 0.6506, 0.0744], ["C", "2a", 0.4317, 0.588, 0.3599], ["C", "2a", 0.438, 0.6215, 0.216], ["H", "2a", 0.0435, 0.7481, 0.6606], ["H", "2a", 0.0242, 0.4378, 0.0124], ["H", "2a", 0.0243, 0.8792, 0.2654], ["H", "2a", 0.1285, 0.9013, 0.1248], ["H", "2a", 0.1037, 0.0177, 0.3881], ["H", "2a", 0.0977, 0.3759, 0.2228], ["H", "2a", 0.1244, 0.4981, 0.134], ["H", "2a", 0.3659, 0.7727, 0.8151], ["H", "2a", 0.4098, 0.9503, 0.2286], ["H", "2a", 0.4295, 0.5522, 0.4839], ["H", "2a", 0.4299, 0.2354, 0.9161], ["H", "2a", 0.4315, 0.1827, 0.6355], ["H", "2a", 0.4699, 0.9155, 0.3718], ["H", "2a", 0.4862, 0.0886, 0.3488], ["H", "2a", 0.4675, 0.3072, 0.0459], ["O", "2a", -0.0048, 0.0823, 0.2394], ["O", "2a", 0.371, 0.22, 0.7753], ["Cl", "2a", 0.0818, 0.2988, 0.4997]], "relaxed_in": "r²SCAN+rVV10", "starting_structure": "a measured one from the Crystallography Open Database"}, "ground_state": {"method": "r²SCAN+rVV10", "program": "dft", "energy_above_hull_meV_per_atom": 201, "magnetic_order": "none"}, "notes_on_the_results": {"notes": ["Every transition is moved up by 0.63 eV, which makes the least direct gap 2.72 eV, as in HSE06. That is also its band gap.", "The transition across r²SCAN+rVV10's least direct gap, at Γ, is forbidden or nearly so: its Kane energy 2|p|²/m is under 0.01 eV. The first transition at that point whose mean Kane energy is 1 eV or more lies 0.10 eV higher. But absorption is strong just above that gap, so the transition across the least direct gap doesn't describe the edge.", "Some polarisation reaches 1 per μm at 2.75 eV, and at 3.64 eV all of them do, a spread of 0.89 eV. The first polarisation lies at 15° from c and the last at 44° from a, 60° apart. In between, the strongest absorption falls back to 1.7 per μm, at 3.62 eV.", "Up to 10 eV, the mean ε₂, smoothed by 0.1 eV, has 6 peaks, of which the lowest in energy and the most prominent are 4.7 at 3.2 eV, 3.4 at 5.7 eV, 4.5 at 6.1 eV and 1.9 at 7.2 eV.", "The mean index rises by 0.3031 from 656 to 486 nm, for an Abbe number of 3.7, which doesn't count, since the crystal absorbs at or near those wavelengths.", "Sunlight (AM1.5G) offers 3.8 mA/cm² above the band gap of 2.72 eV, of which a film 500 nm thick on a mirror, with no reflection at its front, absorbs 3.3. With only the radiative loss of a perfect absorber with that gap, a film's efficiency would be 7.4%."]}, "run_times": {"this_property": ["HSE06 single point with band energies (70 atoms, 24 k-points, bands at 4 k-points): 2.5 min on 32 vCPUs (Intel Xeon).", "r²SCAN+rVV10 single point with independent-particle optics (70 atoms, 36 k-points, 18-point k-mesh for the optics, 265 bands, k·p interpolation between the k-points): 82 s on 16 vCPUs (Intel Xeon).", "r²SCAN+rVV10 single point with independent-particle optics (70 atoms, 36 k-points, 1 k-point for the optics, 90 empty bands): 60 s on 16 vCPUs (Intel Xeon).", "Together these used 2.0 vCPU-hours."]}}